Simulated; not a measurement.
{"formula": "LaNiPdSbAs", "space_group": "P4/nmm", "property": "Bader charges", "method": {"name": "r²SCAN, with Bader's analysis of the density", "program": "our DFT code", "known_error": "In our tests on over 100 crystals, our DFT code's and VASP's mean charges of an element differed by 0.01 e in the median, and by about 0.3 e at most, in perchlorates, where our DFT code's match a calculation with all the electrons."}, "notes": ["A Bader charge is not an oxidation state: in a salt it's usually smaller, and in an alloy it also counts how the atoms share the space.", "Our own script averages the atoms' charges, and gives any maximum of the density on a bond between two like atoms of a non-metal or metalloid to those atoms.", "Electrons between the atoms, as in an electride, count as an atom's unless the density has a maximum there.", "The values leave out spin–orbit coupling."], "structure": {"origin_choice": 2, "cell": {"a": 4.471, "c": 9.908}, "sites": [["La", "2c", 0.25, 0.25, 0.2345], ["Ni", "2c", 0.25, 0.25, 0.6264], ["Pd", "2a", 0.75, 0.25, 0], ["Sb", "2b", 0.75, 0.25, 0.5], ["As", "2c", 0.25, 0.25, 0.8618]], "relaxed_in": "r²SCAN", "starting_structure": "a calculated one from the Open Quantum Materials Database"}, "values": {"mean_charges_e": {"La": 1.6, "Ni": -0.38, "Pd": -0.4, "Sb": -0.21, "As": -0.61}, "mean_basin_volumes_Å3": {"La": 21.6, "Ni": 14.8, "Pd": 18.6, "Sb": 23.3, "As": 20.7}}, "ground_state": {"method": "r²SCAN", "program": "our DFT code", "energy_above_hull_meV_per_atom": 50, "magnetic_order": "none"}, "run_times": {"this_property": ["Our DFT code, r²SCAN single point with Bader charges (10 atoms, 432 k-points): 57 s on 4 vCPUs (Intel Xeon)."]}}